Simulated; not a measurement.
{"formula": "Cs2AgPmI6", "space_group": "P-3m1", "property": "refractive index and optical absorption", "method": {"name": "r²SCAN+rVV10 by independent particles, moved to HSE06's gap, without excitons, local fields, phonons or spin–orbit coupling", "program": "our DFT code", "known_error": "We have no test with 4f electrons held in the core, and in our tests on 54 other crystals with direct gaps over 1.2 eV, it missed the refractive index measured below the gap by 3% on average."}, "notes": ["If p, d or f levels of I form a band edge, spin–orbit coupling mixes them, which can shrink the spread between polarisations. The 4f electrons of Pm are held in the core, so every transition from or to them is missing, and the real crystal can absorb light below these onsets.", "The onsets share the error of HSE06's gap. In our tests on 80 compounds of Cu or Ag, HSE06 missed the measured gap by 0.35 eV on average, and was usually too narrow.", "Coordinates of k are in the reciprocal axes of the conventional cell.", "The remaining notes are on the crystal's structure and ground state.", "Pm is calculated as trivalent, with its 4f electrons held in the core, so their moment and levels are left out. Its PAW file is pslibrary's, regenerated with an added f projector that was set by agreement with VASP.", "r²SCAN+rVV10 puts Cu's and Ag's filled d levels too high, so such a compound's gap is typically 1 to 2 eV too narrow, and can close.", "With spin–orbit coupling a gap in r²SCAN+rVV10 is usually too narrow, so it needn't be nearer the real one than the gap without.", "The ground state's values with spin–orbit coupling are our DFT code's without it, plus the changes that VASP finds in r²SCAN, since our DFT code can't add it with our PAW files that hold 4f electrons in the core."], "caution": "Some of these results are doubtful; see the notes after them.", "structure": {"cell": {"a": 8.385, "c": 7.008}, "sites": [["Cs", "2d", "1/3", "2/3", 0.253], ["Ag", "1a", 0, 0, 0], ["Pm", "1b", 0, 0, 0.5], ["I", "6i", 0.1729, 0.8271, 0.7541]], "relaxed_in": "r²SCAN+rVV10", "starting_structure": "a calculated one from the Alexandria database"}, "values": {"refractive_index_at_long_wavelengths": 2.02, "electronic_permittivity": 4.1, "refractive_index_at_589_nm": 2.11, "refractive_index_at_589_nm_by_polarisation": {"across c": 2.12, "along c": 2.1}, "birefringence_at_long_wavelengths": 0.009, "birefringence_at_589_nm": 0.021, "abbe_number": 15, "onset_of_direct_absorption_at_1_per_μm_eV": 3.35, "onset_above_band_gap_eV": 0.06, "onset_of_direct_absorption_at_10_per_μm_eV": 3.6, "direct_absorption_at_589_nm_per_μm": 0, "efficiency_of_an_ideal_solar_cell_0.5_μm_thick_by_direct_absorption_percent": 1.9}, "ground_state": {"method": "r²SCAN+rVV10", "program": "our DFT code", "energy_above_hull_meV_per_atom": 0, "magnetic_order_without_4f_moments": "none"}, "notes_on_the_results": {"notes": ["Every transition is moved up by 0.60 eV, which makes the least direct gap 3.35 eV, as in HSE06. The band gap in HSE06 is 3.29 eV, and without phonons nothing is absorbed between the two.", "The transition across r²SCAN+rVV10's least direct gap, at a point near k = (0.02, 0, 0.3), is allowed: its Kane energy 2|p|²/m is 1.24 eV, as a mean over polarisations (1.9 across c and 0.00 along c). That is summed over the 2 transitions within about 0.03 eV of the lowest.", "Some polarisation reaches 1 per μm at 3.35 eV, and at 3.74 eV all of them do, a spread of 0.39 eV. By axis, it is first reached at 3.35 eV across c and 3.74 eV along c.", "Up to 10 eV, the mean ε₂, smoothed by 0.1 eV, has peaks of 3.0 at 4.8 eV and 6.9 at 7.3 eV.", "Spin–orbit coupling, which is left out, narrows the least direct gap by an estimated 0.13 eV, and may move the onsets by as much.", "The remaining notes are on the crystal's structure and ground state.", "The ground state's band edges weren't searched for again with spin–orbit coupling, so its gap with that may be too wide."]}, "run_times": {"this_property": ["Our DFT code, HSE06 single point with band energies (10 atoms, 36 k-points, bands at 5 k-points): 1.9 min on 16 vCPUs (AMD EPYC).", "Our DFT code, r²SCAN+rVV10 single point with independent-particle optics (10 atoms, 48 k-points, 151 bands, k·p interpolation between the k-points): 34 s on 4 vCPUs (AMD EPYC).", "Our DFT code, r²SCAN+rVV10 single point with independent-particle optics (10 atoms, 48 k-points, 1 k-point for the optics, 33 empty bands): 19 s on 4 vCPUs (AMD EPYC).", "Together these used 34 vCPU-minutes."]}}